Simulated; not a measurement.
{"formula": "Li2Nb4O11", "space_group": "C2/m", "property": "electronic permittivity and Born charges", "method": {"name": "HSE06 perturbation theory, with the ions held, on the structure from r²SCAN+rVV10", "program": "dft", "known_error": "In our tests of HSE06 on 19 crystals without moments, the electronic permittivity was typically 2% from the measured one, and at worst 35% too low."}, "notes": ["The indices and the reflectance, at normal incidence, hold well below the gap and above the vibrations, and the polarisability is by Clausius and Mossotti's relation. A single permittivity is a mean over directions, and the single index and the reflectance follow from the mean electronic permittivity. The principal indices are listed lowest first, and the birefringence is their spread.", "Tensors have x along a and y in the plane of a and b, and a Born tensor is that of the atom at its site's listed position, with a row for each direction of the field. An element's sites are numbered in the structure's order.", "The remaining notes are on the crystal's structure and ground state.", "In a wide-gap oxide of Ti, V, Nb, Ta, Mo or W, the gap in r²SCAN+rVV10 is typically 0 to 15% below the measured edge of absorption, by our tests."], "caution": "Some of these results are doubtful; see the notes after them.", "structure": {"cell": {"a": 15.499, "b": 3.735, "c": 9.365, "beta": 124.78}, "sites": [["Li", "4i", 0.0991, 0, 0.7317], ["Nb", "4i", 0.1509, 0, 0.1342], ["Nb", "4i", 0.3667, 0, 0.57], ["O", "2a", 0, 0, 0], ["O", "4i", 0.1688, 0, 0.4166], ["O", "4i", 0.1685, 0, 0.9676], ["O", "4i", 0.3127, 0, 0.3338], ["O", "4i", 0.348, 0, 0.788], ["O", "4i", 0.4966, 0, 0.3301]], "relaxed_in": "r²SCAN+rVV10", "starting_structure": "a calculated one from the Materials Project"}, "values": {"electronic_permittivity": 3.71, "refractive_index": 1.93, "principal_refractive_indices": [1.819, 1.962, 1.991], "birefringence": 0.172, "reflectance_below_the_gap": 0.1, "electronic_polarisability_Å3_per_formula_unit": 25.2, "electronic_permittivity_tensor": [[3.42, 0, 0.25], [0, 3.85, 0], [0.25, 0, 3.85]], "born_charges_e": [{"site": "Li", "mean": 1.35, "tensor": [[1.6, 0, -0.27], [0, 1.18, 0], [-0.04, 0, 1.27]]}, {"site": "Nb1", "mean": 5.73, "tensor": [[5.26, 0, 0.91], [0, 5.8, 0], [1.7, 0, 6.14]]}, {"site": "Nb2", "mean": 4.95, "tensor": [[3.63, 0, 0.59], [0, 6.0, 0], [-0.2, 0, 5.23]]}, {"site": "O1", "mean": -2.64, "tensor": [[-3.9, 0, -2.17], [0, -1.25, 0], [-3.16, 0, -2.77]]}, {"site": "O2", "mean": -2.55, "tensor": [[-1.38, 0, 0], [0, -4.8, 0], [0.21, 0, -1.48]]}, {"site": "O3", "mean": -1.69, "tensor": [[-1.95, 0, 0.99], [0, -0.76, 0], [0.98, 0, -2.34]]}, {"site": "O4", "mean": -2.31, "tensor": [[-1.61, 0, -0.69], [0, -1.26, 0], [-0.58, 0, -4.07]]}, {"site": "O5", "mean": -2.54, "tensor": [[-1.11, 0, 0.17], [0, -4.47, 0], [0.47, 0, -2.05]]}, {"site": "O6", "mean": -1.62, "tensor": [[-2.48, 0, -0.62], [0, -1.06, 0], [-0.97, 0, -1.32]]}]}, "ground_state": {"method": "r²SCAN+rVV10", "program": "dft", "energy_above_hull_meV_per_atom": 111, "magnetic_order": "none"}, "notes_on_the_results": {"notes": ["Those differ slightly, which adds to the error of any difference between the runs, and can by itself fail a check.", "The field's k-mesh was a little too coarse. So HSE06's response is corrected by two thirds of the change that r²SCAN shows from that mesh to a converged one, since HSE06's electronic permittivity changed by about that share in our tests. Uncorrected, the mean electronic permittivity is 3.67.", "Light that passes straight through the layers has indices of 1.962 and 1.988, which differ by 0.026.", "The structure's stability wasn't tested in HSE06. In r²SCAN+rVV10 a vibration at Γ is imaginary, at 200i cm⁻¹.", "The remaining notes are on the crystal's structure and ground state.", "Another structure of this formula, one from the Materials Project in space group C2/c, lies 56 meV per atom below the crystal."]}, "run_times": {"this_property": ["HSE06 single point (17 atoms, 16 k-points): 11 s on 16 vCPUs (Intel Xeon).", "HSE06 DFPT permittivity and Born charges with their ground state (17 atoms, 16 k-points): 7.6 min on 16 vCPUs (Intel Xeon).", "r²SCAN DFPT permittivity and Born charges with their ground state (17 atoms, 16 k-points): 33 s on 16 vCPUs (Intel Xeon).", "r²SCAN DFPT permittivity and Born charges with their ground state (17 atoms, 40 k-points, further k-points of its own for the field's response): 14 s on 16 vCPUs (AMD EPYC).", "Together these used 2.3 vCPU-hours."]}}